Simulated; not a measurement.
{"formula": "Rh6GaAl5", "space_group": "Cmmm", "property": "electric field gradients and quadrupole couplings", "method": {"name": "r²SCAN", "program": "dft", "known_error": "In our tests on 74 crystals, 83 quadrupole couplings of various elements lay typically 10% from the measured ones, and within 25% four times in five, though small ones can be far off."}, "notes": ["The gradients are for atoms at rest. Vzz is the tensor's principal value of largest size. A coupling is the size of eQVzz/h, for the isotope's tabulated quadrupole moment Q (Stone, IAEA, INDC(NDS)-0833, 2021). A site's number counts its element's sites in the structure's order."], "caution": "Some of these results are doubtful; see the notes after them.", "values": {"sites": {"Rh1": {"Vzz_1e21_V_per_m2": null}, "Rh2": {"Vzz_1e21_V_per_m2": null}, "Ga": {"Vzz_1e21_V_per_m2": 0.04, "asymmetry": 0.31, "isotope": "69Ga", "quadrupole_coupling_size_MHz": 0.177, "highest_NQR_line_MHz": 0.09}, "Al1": {"Vzz_1e21_V_per_m2": 0.33, "asymmetry": 0.49, "Vzz_axis": "along c", "isotope": "27Al", "quadrupole_coupling_size_MHz": 1.15, "highest_NQR_line_MHz": 0.331}, "Al2": {"Vzz_1e21_V_per_m2": -0.15, "asymmetry": 0.06, "Vzz_axis": "along c", "isotope": "27Al", "quadrupole_coupling_size_MHz": 0.539, "highest_NQR_line_MHz": 0.162}, "Al3": {"Vzz_1e21_V_per_m2": 0.04, "asymmetry": 0.76, "Vzz_axis": "along a", "isotope": "27Al", "quadrupole_coupling_size_MHz": 0.149, "highest_NQR_line_MHz": 0.041}}}, "structure": {"cell": {"a": 4.219, "b": 12.656, "c": 5.957}, "sites": [["Rh", "4k", 0, 0, 0.2506], ["Rh", "8n", 0, 0.3331, 0.2504], ["Ga", "2b", 0.5, 0, 0], ["Al", "2c", 0.5, 0, 0.5], ["Al", "4i", 0, 0.1676, 0], ["Al", "4j", 0, 0.1669, 0.5]], "relaxed_in": "r²SCAN", "starting_structure": "a calculated one from the Alexandria database"}, "ground_state": {"method": "r²SCAN", "program": "dft", "energy_above_hull_meV_per_atom": 1, "magnetic_order": "none"}, "notes_on_the_results": {"notes": ["In 10²¹ V/m², Vzz comes out as +0.05 (asymmetry 0.39) at Rh1 and −0.13 (asymmetry 0.63) at Rh2. That isn't given as a value, since it changes much with the k-points.", "By Löwdin's projections, Al1's p orbital along the axis of Vzz holds 0.70 electrons, and the two across it 0.72 each on average; Al2's p orbital along the axis of Vzz holds 0.72 electrons, and the two across it 0.71 each on average; Al3's p orbital along the axis of Vzz holds 0.72 electrons, and the two across it 0.72 each on average. These counts move charge from anions to cations, so they compare only between sites with like neighbours, and to about 0.03 electron. In our tests an imbalance of under 0.2 electron followed the gradient poorly.", "At Ga, a coarser mesh of k-points may change the gradient by up to a quarter, or by 0.04 × 10²¹ V/m² where it is small."]}, "run_times": {"this_property": ["r²SCAN single point with electric field gradients (12 atoms, 1,200 k-points): 16 s on 16 vCPUs (AMD EPYC).", "r²SCAN single point with electric field gradients (12 atoms, 540 k-points): 20 s on 4 vCPUs (AMD EPYC).", "r²SCAN single point (12 atoms, 540 k-points): 24 s on 4 vCPUs (AMD EPYC).", "Together these used 7.2 vCPU-minutes."]}}